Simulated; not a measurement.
{"formula": "K2Ca3Si3O10", "space_group": "C2/c", "property": "effective masses", "method": {"name": "r²SCAN without spin–orbit coupling or phonons, as the bare bands' conductivity masses, averaged over each edge's carriers at 300 K", "program": "The DFT code and BoltzTraP2 26.3.1", "known_error": "We have no test on bands as narrow as its holes', whose masses depend strongly on the functional, and whose real carriers often hop as small polarons, while in our tests the electrons' masses of 12 semiconductors were 8% off HSE06's."}, "notes": ["A carrier's mass is the harmonic mean over directions.", "The distance to the next band is the least at one k-point, among the states within 0.1 eV of the edge.", "Coordinates of k are in the reciprocal axes of the conventional cell.", "The remaining notes are on the crystal's structure and ground state.", "The gap in r²SCAN is typically 20 to 30% too narrow, by our tests."], "values": {"electron_mass_mₑ": 0.47, "electron_masses_by_direction_mₑ": {"at 3° from a": 0.45, "along b": 0.47, "at 3° from the normal to the ab plane": 0.49}, "electron_density_of_states_mass_mₑ": 0.46, "effective_density_of_conduction_states_at_300_K_per_cm3": 7.9e+18, "conduction_bottom_at": "Γ", "distance_to_the_next_conduction_band_eV": 1.02, "hole_mass_mₑ": 6.5, "hole_masses_by_direction_mₑ": {"at 18° from the normal to the bc plane": 3.5, "at 18° from c": 7.5, "along b": 25}, "hole_density_of_states_mass_mₑ": 8.2, "effective_density_of_valence_states_at_300_K_per_cm3": 5.9e+20, "valence_top_at": "zone-boundary point k = (0, 1, 0)", "distance_to_the_next_valence_band_eV": 0.0}, "structure": {"cell": {"a": 10.35, "b": 10.584, "c": 9.818, "beta": 118.19}, "sites": [["K", "8f", 0.1462, 0.124, 0.0111], ["Ca", "4e", 0, 0.1309, 0.25], ["Ca", "8f", 0.1077, 0.3812, 0.4842], ["Si", "4e", 0, 0.6596, 0.25], ["Si", "8f", 0.2168, 0.1366, 0.7094], ["O", "8f", 0.0586, 0.4157, 0.9088], ["O", "8f", 0.1169, 0.3141, 0.2237], ["O", "8f", 0.1312, 0.2461, 0.7601], ["O", "8f", 0.1431, 0.1437, 0.52], ["O", "8f", 0.1893, 0.0022, 0.7697]], "relaxed_in": "r²SCAN", "starting_structure": "a calculated one from the Materials Project"}, "ground_state": {"method": "r²SCAN", "program": "dft", "energy_above_hull_meV_per_atom": 0, "magnetic_order": "none"}, "run_times": {"this_property": ["r²SCAN single point with band energies, 5 runs (36 atoms, 3×3×3 k-mesh): from 17 s (bands at 44 k-points) to 54 s (bands at 320 k-points) on 16 vCPUs, summing to 2.9 min.", "BoltzTraP2, band interpolation and Boltzmann transport (36 atoms, 11 bands, 367 irreducible k-points): 8 s on 4 vCPUs (AMD EPYC).", "Together these used 47 vCPU-minutes."]}}